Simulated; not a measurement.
{"formula": "Ag3TaS4", "space_group": "P-43m", "property": "refractive index and optical absorption", "method": {"name": "r²SCAN+rVV10 by independent particles, moved to HSE06's gap, without excitons, local fields, phonons or spin–orbit coupling", "program": "dft", "known_error": "In our tests on 54 crystals with direct gaps over 1.2 eV, it missed the refractive index measured below the gap by 3% on average, while Abbe numbers were about a quarter too high, and absorption near the edge was often only half the measured."}, "notes": ["The onsets share the error of HSE06's gap. In our tests on nine compounds of Cu with an early transition metal, HSE06 was usually too wide, by 0.3 eV on average, and in two such oxides of Ag it was within 0.25.", "Coordinates of k are in the reciprocal axes of the conventional cell.", "The remaining notes are on the crystal's structure and ground state.", "r²SCAN+rVV10 puts Cu's and Ag's filled d levels too high, so such a compound's gap is typically 0.6 to 1.1 eV too narrow, and can close."], "caution": "Some of these results are doubtful; see the notes after them.", "structure": {"cell": {"a": 6.015}, "sites": [["Ag", "3c", 0, 0.5, 0.5], ["Ta", "1b", 0.5, 0.5, 0.5], ["S", "4e", 0.2762, 0.2762, 0.2762]], "relaxed_in": "r²SCAN+rVV10", "starting_structure": "a calculated one, made by putting other elements into a structure from the Materials Project or the Crystallography Open Database and relaxing it with the learned potential PET-OMat"}, "values": {"refractive_index_at_long_wavelengths": 2.27, "electronic_permittivity": 5.14, "refractive_index_at_589_nm": 2.4, "abbe_number": 12, "onset_of_direct_absorption_at_1_per_μm_eV": 3.3, "onset_above_band_gap_eV": 0.53, "onset_of_direct_absorption_at_10_per_μm_eV": 3.47, "direct_absorption_at_589_nm_per_μm": 0, "efficiency_of_an_ideal_solar_cell_0.5_μm_thick_by_direct_absorption_percent": 1.8}, "ground_state": {"method": "r²SCAN+rVV10", "program": "dft", "energy_above_hull_meV_per_atom": 34, "magnetic_order": "none"}, "notes_on_the_results": {"notes": ["Every transition is moved up by 0.74 eV, which makes the least direct gap 3.30 eV, as in HSE06. The band gap in HSE06 is 2.78 eV, and without phonons nothing is absorbed between the two.", "The transition across r²SCAN+rVV10's least direct gap, at a point near k = (0.5, 0.5, 0.39), is forbidden or nearly so: its Kane energy 2|p|²/m is under 0.01 eV. The first transition at that point whose mean Kane energy is 1 eV or more lies 0.07 eV higher.", "Up to 10 eV, the mean ε₂, smoothed, has 5 peaks, of which the lowest in energy and the most prominent are 9.1 at 4.5 eV, 6.9 at 5.5 eV, 5.2 at 8.1 eV and 6.0 at 9.2 eV.", "Sunlight (AM1.5G) offers 3.3 mA/cm² above the band gap of 2.78 eV, of which a film 500 nm thick on a mirror, with no reflection at its front, absorbs 0.8 by direct transitions. With only the radiative loss of a perfect absorber with that gap, a film's efficiency would be 1.8%. With so indirect a gap a real film also absorbs with a phonon's help, as silicon does, and could be far more efficient.", "Spin–orbit coupling, which is left out, narrows the least direct gap by 0.06 eV, and may move the onsets by as much."]}, "run_times": {"this_property": ["HSE06 single point with band energies (8 atoms, 54 k-points, bands at 3 k-points): 20 s on 16 vCPUs (AMD EPYC).", "r²SCAN+rVV10 single point with independent-particle optics, 2 runs (8 atoms, 5×5×5 k-mesh): 27 s (1 k-point for the optics, 23 empty bands) and 74 s (45 empty bands) on 4 vCPUs.", "Together these used 12 vCPU-minutes."]}}